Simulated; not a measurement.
{"formula": "Mg2CdSeS2", "space_group": "Cmc2_1", "property": "point defect", "of": {"defect": "Pm on Cd's site"}, "method": {"name": "HSE06 supercell at one k-point, with the atoms held where r²SCAN+rVV10 left them after a search in PBEsol, and corrected for its size, with the 4f electrons of Pm held in the core, as many as Pm³⁺ has", "program": "VASP 6.6.1, with our DFT code for the band gap and the permittivities, and pydefect 0.10.1 for the correction", "known_error": "This sort of defect wasn't checked systematically, but donors' levels deeper than 0.1 eV were 0.3 eV from measured ones on average, and anion vacancies' 0.5 eV; any level at which the 4f shell of Pm gains or loses an electron is missing, and so is any charge that needs one."}, "notes": ["Charges from +1 to −1 were calculated, in a supercell of 48 atoms whose images lie 9.7 Å apart. There, at one mean-value k-point, away from Γ, VASP relaxed twelve defect structures with PBEsol, and then, with r²SCAN+rVV10, the best at each charge that the defect held. A relaxation stops, often at its first step in the second functional, once it is predicted to gain under 4 meV more in the first or 8 meV in the second, and that gain is counted. One that runs out of steps may have up to 50 meV left. The size correction (after Kumagai and Oba) uses a static permittivity of 7.0 to 7.7 by axis.", "The 4f electrons of Pm are held in the core, so any band edge, level or trapping that they would bring is left out.", "This Pm has its usual valence at a charge of +1, so at −1 the last electrons may be trapped on the host's atoms beside it. Only the nearest neighbours are listed, so longer bonds may be left out.", "The remaining notes are on the crystal's structure and ground state.", "The gap in r²SCAN+rVV10 is typically 20 to 30% too narrow, by our tests."], "caution": "Some of these results are doubtful; see the notes after them.", "values": {"host_band_gap_eV": 3.44, "stable_charges": null, "transition_levels": [{"charges": "+1/-1", "above_valence_band_eV": null, "below_conduction_band_eV": null}]}, "structure": {"cell": {"a": 12.379, "b": 7.112, "c": 6.644}, "sites": [["Mg", "8b", 0.1739, 0.1601, 0], ["Cd", "4a", 0, 0.3201, 0.4829], ["Se", "4a", 0, 0.3205, 0.8823], ["S", "8b", 0.1735, 0.1604, 0.3684]], "relaxed_in": "r²SCAN+rVV10", "starting_structure": "a calculated one from the Alexandria database"}, "ground_state": {"method": "r²SCAN+rVV10", "program": "our DFT code", "energy_above_hull_meV_per_atom": 59, "magnetic_order": "none"}, "notes_on_the_results": {"notes": ["VASP then ran HSE06 on two of the defect's structures and on the perfect cell, with the atoms held. Those are the states that were stable in r²SCAN or might become so, and the hybrid hasn't tested any other charge. The valence-band top is the perfect cell's highest level, moved by r²SCAN's step from its k-point to the true top, and the gap of 3.4 eV is HSE06's by our DFT code.", "As the Fermi level rises through the gap, the defect's charge seems to go from +1 to −1. (+1/−1) isn't settled: at a charge of 0, the search for a trapped electron found only one that has at most a quarter of its orbital on any one atom, and whose depth this method can't give. Such a carrier can still be a small polaron that one atom shares with its neighbours. By r²SCAN or r²SCAN+rVV10, with the self-interaction taken out, most that we examined had over two thirds of their orbital on seven atoms. Whatever that state's energy, the charges +1 and −1 cross 3.35 eV above the valence-band top and 0.09 eV below the conduction-band bottom, so the donor level is at least that deep. The charge of −1 may not be stable at all, since the state at a charge of 0 may lie lower.", "Counting from the valence-band top, the study from r²SCAN+rVV10's energies, in the same gap, has (+1/−1) unsettled at 3.28 eV.", "At a charge of +1, it has 2 S at 2.68 Å and 3 Se at 2.79 to 3.28 Å, where Cd had 2 S at 2.55 Å and 2 Se at 2.65 Å, and lies 0.4 Å off the site. At a charge of −1, it has 2 S at 2.73 Å and 4 Se at 2.87 to 3.21 Å, where Cd had 2 S at 2.55 Å and 2 Se at 2.65 Å, and lies 0.6 Å off the site, and one Se atom has moved 1.2 Å towards the defect's site.", "HSE06 often makes so wide a gap too narrow, by a few tenths of an eV or, in the widest, by over 2 eV, so levels may lie further from one edge or both than is given, and one just inside the true gap may be missed."]}, "run_times": {"this_property": ["Our DFT code, r²SCAN single point, 2 runs (12 atoms): 8 s (36 k-points) and 43 s (128 k-points) on 4 vCPUs.", "Our DFT code, r²SCAN single point with band energies, 3 runs (12 atoms): from 18 s (36 k-points, bands at 4 k-points) to 36 s (36 k-points, bands at 63 k-points) on 4 vCPUs (Intel Xeon), summing to 77 s.", "Our DFT code, HSE06 single point with band energies (12 atoms, 36 k-points, bands at 1 k-point): 70 s on 16 vCPUs (Intel Xeon).", "Our DFT code, r²SCAN DFPT Γ-point phonons, permittivity and Born charges with their ground state (12 atoms, 72 k-points, further k-points of its own for the field's response): 35 s on 16 vCPUs (AMD EPYC).", "pydefect, finite-size charge corrections, 20 runs: 2 to 4 s each on 4 vCPUs, summing to 48 s.", "Its runs, timed or not, include those on the perfect crystal, and the semilocal search for the defect's structures."]}}